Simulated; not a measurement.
{"material": "amorphous Ta₀.₇Si₀.₃O₂.₃₅ on 4H-SiC", "family": "amorphous insulators on GaN and silicon carbide", "design": {"channel": "4H-SiC", "host": "Ta", "guest": "Si", "share": 0.3, "nitrogen": 0}, "what": "one cell of amorphous Ta₀.₇Si₀.₃O₂.₃₅", "formula": "Ta22O73Si9", "method": "Quenched from the melt with the learned potential PET-MAD, which also gave the vibrations, and relaxed with its cell in r²SCAN (our DFT code). The gap with vibrations is from one snapshot, so its difference from the gap at rest is noisy. A gap is at Γ. It passes over one filled level for every 20 anions, and up to as many empty ones that are spread over fewer than ten atoms. The optical permittivity is from r²SCAN in VASP.", "check_against_measurements": {"summary": "Barriers for holes were compared with 18 photoemission values from three groups, mostly of simple oxides on GaN. A change of insulator within one group's values was 0.63 eV off, against 1.03 eV for predicting no change, but among the metal oxides alone it was hardly better than predicting no change. Barriers for electrons failed the same check (1.6 eV off, no better than no change), and oxynitrides, the interface's own dipole and the other properties are unchecked.", "properties": {"barrier for holes": {"bar": "missed, with an error in a change of 0.63 eV, where 0.5 was allowed and predicting no change gives 1.03", "least_change_taken_as_resolved": "0.65 eV"}}, "failed": {"barrier for electrons": "an error in a change of 1.63 eV, against a bar of 0.50 and 1.60 for predicting no change"}}, "known_limit": "Against 12 measured cases on GaN and SiC, ten of this method's conduction edges were within about 0.8 eV, as often high as low. MgO's was about 3 eV too low, and that of an oxide of Al and Ti 1.5 eV too high. So a change in the barrier for electrons between insulators was no better than predicting none.", "caveats": ["By our own rule, a cell is partly crystallised if its cations' strongest Bragg peak is over half a perfect crystal's. Glassy ones have 0.15 to 0.4 of it, and some lie between.", "The hybrid's gaps of these glasses can miss those of real films by about 2 eV either way. Silica's is 9.9 eV against a measured 8.9 (Afanas'ev and Stesmans, 2000), and MgO's barriers on GaN are 2.3 eV for holes and 0.1 for electrons, against a measured 1.2 and 2.8 (Supardan and colleagues, 2019)."], "quench_ps": 13.8, "partly_crystallised": false, "density_g_cm3": 5.364, "optical_permittivity_zz": 3.342, "gap_ev": {"r2scan": 4.15, "hse06": 5.246, "dielectric_dependent_pbe0": 6.488, "dielectric_dependent_pbe0_with_vibrations": 6.288}, "cations": {"Si": {"anions_around": 4.0, "median_bond_angstrom": 1.626}, "Ta": {"anions_around": 5.455, "median_bond_angstrom": 1.941}}, "largest_force_left_ev_angstrom": 0.049, "structure_from_learned_potential": {"lattice_angstrom": [[11.844, 0.0, 0.0], [0.0, 11.844, 0.0], [0.0, 0.0, 11.844]], "sites_fractional": [["Si", 0.1949, 0.7953, 0.9443], ["O", 0.7912, 0.2033, 0.2987], ["O", 0.751, 0.7374, 0.8887], ["Si", 0.8205, 0.9037, 0.1412], ["O", 0.9005, 0.0843, 0.5982], ["O", 0.5859, 0.4086, 0.5974], ["O", 0.1406, 0.0111, 0.2228], ["O", 0.4615, 0.4445, 0.0623], ["O", 0.3021, 0.6624, 0.4047], ["O", 0.0069, 0.5833, 0.1472], ["O", 0.741, 0.5295, 0.8138], ["O", 0.8406, 0.2391, 0.0317], ["O", 0.5402, 0.5051, 0.791], ["O", 0.7305, 0.8892, 0.2405], ["Ta", 0.4415, 0.3206, 0.5375], ["Si", 0.2097, 0.0114, 0.1036], ["O", 0.7975, 0.6827, 0.5083], ["O", 0.4027, 0.4663, 0.4764], ["Si", 0.2072, 0.9043, 0.6949], ["Ta", 0.6358, 0.9458, 0.3618], ["O", 0.8334, 0.4092, 0.1765], ["Si", 0.3578, 0.3774, 0.816], ["Ta", 0.7461, 0.2694, 0.1691], ["O", 0.0903, 0.9776, 0.6947], ["O", 0.2152, 0.8496, 0.8196], ["O", 0.5451, 0.0169, 0.2457], ["O", 0.237, 0.3158, 0.8207], ["Ta", 0.4032, 0.5567, 0.3218], ["O", 0.4477, 0.2835, 0.8624], ["O", 0.8917, 0.8434, 0.6346], ["O", 0.0067, 0.1811, 0.183], ["O", 0.9212, 0.513, 0.5877], ["Ta", 0.491, 0.0885, 0.1131], ["Ta", 0.7874, 0.0968, 0.9566], ["O", 0.0544, 0.6931, 0.5255], ["O", 0.0831, 0.3349, 0.6396], ["O", 0.3986, 0.4054, 0.2677], ["O", 0.3851, 0.4014, 0.6804], ["Ta", 0.5327, 0.1543, 0.8214], ["Si", 0.6665, 0.3636, 0.491], ["O", 0.9665, 0.2828, 0.4572], ["Si", 0.8742, 0.5271, 0.8253], ["Ta", 0.4883, 0.5525, 0.6494], ["Ta", 0.4367, 0.0604, 0.594], ["O", 0.9777, 0.0738, 0.3771], ["O", 0.501, 0.2059, 0.6569], ["Ta", 0.9057, 0.7473, 0.9318], ["O", 0.9244, 0.9736, 0.1908], ["O", 0.4982, 0.0663, 0.9535], ["Ta", 0.0815, 0.526, 0.0055], ["Ta", 0.9204, 0.6842, 0.6009], ["Ta", 0.8619, 0.1564, 0.4596], ["Ta", 0.0221, 0.4214, 0.5144], ["O", 0.1626, 0.5052, 0.5212], ["O", 0.6113, 0.3507, 0.1974], ["O", 0.8748, 0.7921, 0.081], ["O", 0.954, 0.8681, 0.8491], ["O", 0.0496, 0.3667, 0.0179], ["O", 0.552, 0.6989, 0.7228], ["O", 0.1113, 0.5035, 0.8494], ["O", 0.6249, 0.7939, 0.4034], ["O", 0.3711, 0.6183, 0.1818], ["O", 0.9232, 0.6455, 0.7615], ["O", 0.3062, 0.9917, 0.6544], ["O", 0.5185, 0.0201, 0.7292], ["O", 0.3454, 0.0201, 0.1235], ["O", 0.9431, 0.0681, 0.9848], ["Ta", 0.9315, 0.9733, 0.7125], ["O", 0.3038, 0.7191, 0.972], ["O", 0.5253, 0.6477, 0.9734], ["O", 0.7518, 0.964, 0.0361], ["O", 0.5136, 0.9889, 0.4791], ["O", 0.5733, 0.6154, 0.5301], ["O", 0.7182, 0.4701, 0.4237], ["O", 0.6778, 0.1854, 0.8608], ["O", 0.2147, 0.8046, 0.6024], ["O", 0.168, 0.1241, 0.0342], ["O", 0.8198, 0.0361, 0.8097], ["O", 0.7434, 0.0317, 0.4333], ["O", 0.0328, 0.2122, 0.855], ["O", 0.9235, 0.4069, 0.796], ["O", 0.5597, 0.294, 0.4312], ["Ta", 0.0273, 0.2009, 0.0221], ["Ta", 0.0802, 0.3496, 0.7948], ["O", 0.552, 0.5922, 0.3087], ["O", 0.9109, 0.5729, 0.9521], ["O", 0.3494, 0.4962, 0.8815], ["O", 0.1807, 0.8981, 0.0335], ["Ta", 0.6216, 0.6381, 0.848], ["O", 0.3609, 0.1844, 0.5086], ["Ta", 0.3787, 0.5812, 0.0167], ["Ta", 0.9002, 0.5313, 0.2464], ["O", 0.7559, 0.2665, 0.5227], ["Si", 0.4783, 0.3613, 0.1652], ["O", 0.7913, 0.6372, 0.2845], ["O", 0.9912, 0.4884, 0.3647], ["O", 0.0825, 0.7109, 0.957], ["O", 0.223, 0.5247, 0.0609], ["Si", 0.0137, 0.0595, 0.2476], ["O", 0.4372, 0.2321, 0.1391], ["O", 0.6555, 0.1525, 0.0911], ["Ta", 0.2236, 0.6543, 0.5395], ["Ta", 0.6755, 0.6371, 0.4096], ["O", 0.3396, 0.6204, 0.6422]]}, "structure_after_r2scan": {"lattice_angstrom": [[11.898, 0.081, 0.196], [0.081, 11.739, 0.017], [0.196, 0.017, 11.975]], "sites_fractional": [["Si", 0.1917, 0.7929, 0.9418], ["O", 0.791, 0.2054, 0.2976], ["O", 0.7437, 0.7331, 0.895], ["Si", 0.8224, 0.9045, 0.1387], ["O", 0.8993, 0.0796, 0.5916], ["O", 0.5892, 0.4107, 0.5975], ["O", 0.1419, 0.0115, 0.2164], ["O", 0.4506, 0.436, 0.0667], ["O", 0.3059, 0.6708, 0.408], ["O", 0.0027, 0.5797, 0.1428], ["O", 0.7343, 0.5178, 0.8345], ["O", 0.8401, 0.242, 0.0286], ["O", 0.5397, 0.503, 0.7898], ["O", 0.7342, 0.8963, 0.2415], ["Ta", 0.4455, 0.324, 0.5409], ["Si", 0.2121, 0.0107, 0.0972], ["O", 0.8081, 0.6804, 0.498], ["O", 0.4116, 0.4758, 0.4832], ["Si", 0.2062, 0.9051, 0.6951], ["Ta", 0.6372, 0.9513, 0.3634], ["O", 0.8334, 0.4094, 0.1785], ["Si", 0.3576, 0.3772, 0.8162], ["Ta", 0.7472, 0.2707, 0.1693], ["O", 0.0864, 0.9744, 0.6932], ["O", 0.2117, 0.8457, 0.817], ["O", 0.5422, 0.0138, 0.2471], ["O", 0.2374, 0.3162, 0.8169], ["Ta", 0.4055, 0.5617, 0.3263], ["O", 0.4455, 0.2815, 0.8624], ["O", 0.8828, 0.8411, 0.6371], ["O", 0.0034, 0.1796, 0.1735], ["O", 0.9236, 0.5082, 0.5874], ["Ta", 0.4928, 0.0849, 0.1153], ["Ta", 0.786, 0.101, 0.9566], ["O", 0.0584, 0.694, 0.542], ["O", 0.0878, 0.3382, 0.637], ["O", 0.4044, 0.4062, 0.2791], ["O", 0.3883, 0.4043, 0.6826], ["Ta", 0.536, 0.154, 0.8222], ["Si", 0.6689, 0.3657, 0.4897], ["O", 0.9724, 0.2793, 0.4579], ["Si", 0.8673, 0.5213, 0.83], ["Ta", 0.4908, 0.5567, 0.6513], ["Ta", 0.4365, 0.0635, 0.5995], ["O", 0.9747, 0.0708, 0.3673], ["O", 0.505, 0.2074, 0.6571], ["Ta", 0.8976, 0.744, 0.9304], ["O", 0.9299, 0.9695, 0.1814], ["O", 0.5062, 0.0676, 0.9561], ["Ta", 0.0794, 0.5272, 0.9995], ["Ta", 0.9173, 0.6815, 0.6023], ["Ta", 0.8641, 0.1556, 0.4566], ["Ta", 0.027, 0.4207, 0.5096], ["O", 0.1665, 0.5065, 0.5115], ["O", 0.6108, 0.3531, 0.1949], ["O", 0.871, 0.7878, 0.08], ["O", 0.9456, 0.8629, 0.844], ["O", 0.0485, 0.366, 0.0085], ["O", 0.5504, 0.6998, 0.7299], ["O", 0.1111, 0.5063, 0.8438], ["O", 0.6313, 0.8, 0.409], ["O", 0.3698, 0.6144, 0.1849], ["O", 0.9072, 0.6399, 0.7607], ["O", 0.3043, 0.9963, 0.6615], ["O", 0.517, 0.02, 0.7317], ["O", 0.3466, 0.0179, 0.1174], ["O", 0.9421, 0.0683, 0.9792], ["Ta", 0.9279, 0.9715, 0.7097], ["O", 0.2995, 0.7158, 0.9719], ["O", 0.5191, 0.642, 0.9777], ["O", 0.7558, 0.9642, 0.0345], ["O", 0.5143, 0.9941, 0.4827], ["O", 0.5837, 0.6203, 0.537], ["O", 0.7194, 0.4721, 0.4194], ["O", 0.6782, 0.1895, 0.8608], ["O", 0.2199, 0.8084, 0.6001], ["O", 0.1698, 0.123, 0.0267], ["O", 0.8207, 0.0407, 0.8086], ["O", 0.7426, 0.0358, 0.4331], ["O", 0.0377, 0.2086, 0.8485], ["O", 0.9235, 0.4034, 0.7965], ["O", 0.5644, 0.296, 0.4328], ["Ta", 0.0282, 0.1987, 0.0134], ["Ta", 0.0817, 0.35, 0.7907], ["O", 0.5515, 0.6042, 0.315], ["O", 0.9094, 0.57, 0.9513], ["O", 0.3496, 0.4943, 0.8851], ["O", 0.1805, 0.898, 0.0289], ["Ta", 0.6162, 0.6338, 0.853], ["O", 0.3616, 0.1908, 0.5172], ["Ta", 0.372, 0.5766, 0.022], ["Ta", 0.899, 0.5309, 0.2471], ["O", 0.7593, 0.269, 0.5203], ["Si", 0.4771, 0.359, 0.1716], ["O", 0.7896, 0.6413, 0.2796], ["O", 0.9886, 0.4902, 0.3648], ["O", 0.0788, 0.71, 0.9552], ["O", 0.2164, 0.5234, 0.0618], ["Si", 0.0131, 0.0581, 0.2386], ["O", 0.4386, 0.2276, 0.1518], ["O", 0.6575, 0.1522, 0.0924], ["Ta", 0.2273, 0.6549, 0.543], ["Ta", 0.6798, 0.641, 0.41], ["O", 0.3395, 0.6216, 0.6455]]}, "run_times": ["r²SCAN and HSE06 on the channel's crystal in our DFT code (8 atoms): 8 s on 16 vCPUs (Intel Xeon).", "melt, quench and vibrations of the glass with PET-MAD, 6 runs (104 atoms): 1,249 to 1,874 s each on 4 vCPUs (AMD EPYC, Intel Xeon).", "r²SCAN relaxation of the glass in our DFT code, 6 runs (104 atoms): 142 to 403 s each on 16 vCPUs (AMD EPYC, Intel Xeon).", "levels of the glass in our DFT code, once with HSE06 and twice with dielectric-dependent PBE0, 6 runs (104 atoms): 232 to 567 s each on 16 vCPUs (AMD EPYC, Intel Xeon).", "melt and quench of the insulator on the channel with PET-MAD, 10 runs (277 atoms): 1,370 to 3,305 s each on 16 vCPUs (AMD EPYC).", "r²SCAN relaxation of the stack in our DFT code, 10 runs (373 atoms): 238 to 424 s each on 16 vCPUs (AMD EPYC, Intel Xeon)."]}